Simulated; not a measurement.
{"formula": "Sr2NiAgN", "space_group": "P4/mmm", "property": "Bader charges", "method": {"name": "r²SCAN, with Bader's analysis of the density", "program": "our DFT code", "known_error": "In our tests on over 100 crystals, our DFT code's and VASP's mean charges of an element differed by 0.01 e in the median, and by about 0.3 e at most, in perchlorates, where our DFT code's match a calculation with all the electrons."}, "notes": ["A Bader charge is not an oxidation state: in a salt it's usually smaller, and in an alloy it also counts how the atoms share the space.", "Our own script averages the atoms' charges, and gives any maximum of the density on a bond between two like atoms of a non-metal or metalloid to those atoms.", "Electrons between the atoms, as in an electride, count as an atom's unless the density has a maximum there."], "caution": "The crystal's structure or ground state is in some doubt; see the notes after the results.", "values": {"mean_charges_e": {"Sr": 1.33, "Ni": -0.05, "Ag": -1.11, "N": -1.5}, "mean_basin_volumes_Å3": {"Sr": 19.0, "Ni": 19.7, "Ag": 33.0, "N": 14.7}}, "structure": {"cell": {"a": 5.411, "c": 3.602}, "sites": [["Sr", "2e", 0, 0.5, 0.5], ["Ni", "1a", 0, 0, 0], ["Ag", "1c", 0.5, 0.5, 0], ["N", "1b", 0, 0, 0.5]], "relaxed_in": "r²SCAN", "starting_structure": "a calculated one from the Alexandria database"}, "ground_state": {"method": "r²SCAN", "program": "our DFT code", "energy_above_hull_meV_per_atom": 47, "magnetic_order": "ferromagnetic", "kind_of_order_is_decided_in_this_method": false}, "notes_on_the_results": {"notes": ["The remaining notes are on the crystal's structure and ground state.", "The magnetic order is undecided, since the lowest states are too close to rank with confidence. DFT often gives a metal weak moments that the real one lacks, so this one's may not be real."]}, "run_times": {"this_property": ["Our DFT code, r²SCAN single point with Bader charges (5 atoms, 896 k-points, spin-polarised): 47 s on 4 vCPUs (AMD EPYC)."]}}